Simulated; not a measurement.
{"formula": "Cu2In2Sn", "space_group": "C2/c", "property": "electric field gradients and quadrupole couplings", "method": {"name": "r²SCAN", "program": "dft", "known_error": "In our tests on 74 crystals, 83 quadrupole couplings of various elements lay typically 10% from the measured ones, and within 25% four times in five, though small ones can be far off."}, "notes": ["The gradients are for atoms at rest. Vzz is the tensor's principal value of largest size. A coupling is the size of eQVzz/h, for the isotope's tabulated quadrupole moment Q (Stone, IAEA, INDC(NDS)-0833, 2021).", "Spin–orbit coupling is left out, which can move the gradients at and beside In and Sn. In our tests it moved some heavy elements' by next to nothing, and Bi's in Bi₂Se₃ by over half.", "The remaining notes are on the crystal's structure and ground state.", "r²SCAN puts grey tin, the reference for Sn, about 0.1 eV per atom too far below white tin, the metal (against the real difference in Mehl et al., arXiv:2010.07168). So a metal's formation energy can be about 0.1 eV too high for each Sn atom, as our fit to measured intermetallics also finds, with a wide scatter. That changes its energy above the hull only where elemental Sn is a competing phase."], "caution": "Some of these results are doubtful; see the notes after them.", "structure": {"cell": {"a": 11.45, "b": 6.185, "c": 6.646, "beta": 121.02}, "sites": [["Cu", "8f", 0.0555, 0.1842, 0.4723], ["In", "8f", 0.2106, 0.1173, 0.2656], ["Sn", "4e", 0, 0.579, 0.25]], "relaxed_in": "r²SCAN", "starting_structure": "a calculated one from the Alexandria database"}, "values": {"sites": {"Cu": {"Vzz_1e21_V_per_m2": 1.49, "asymmetry": 0.82, "Vzz_axis": "at 82° to its shortest bond (to Cu)", "isotope": "63Cu", "quadrupole_coupling_size_MHz": 7.9, "highest_NQR_line_MHz": 4.38}, "In": {"Vzz_1e21_V_per_m2": -17.3, "asymmetry": 0.75, "isotope": "115In", "quadrupole_coupling_size_MHz": 324, "highest_NQR_line_MHz": 51.4}, "Sn": {"Vzz_1e21_V_per_m2": 12.6, "asymmetry": 0.11}}}, "ground_state": {"method": "r²SCAN", "program": "dft", "energy_above_hull_meV_per_atom": 98, "magnetic_order": "none"}, "notes_on_the_results": {"notes": ["By Löwdin's projections, Cu's d orbitals hold 9.73 electrons, and dxy + dx²−y² − (dxz + dyz)/2 − dz² is 0.00, with z along the axis of Vzz. These counts move charge from anions to cations, so they compare only between sites with like neighbours, and to about 0.03 electron. A positive imbalance makes Vzz more positive, but uneven p orbitals, which aren't counted, often outweigh it.", "At In and Sn, a coarser mesh of k-points may change the gradient by up to a quarter, or by 0.04 × 10²¹ V/m² where it is small.", "Where the asymmetry is near 1, Vzz's sign and axis say little."]}, "run_times": {"this_property": ["r²SCAN single point with electric field gradients, 2 runs (10 atoms): 16 s (1,024 k-points) and 44 s (1,944 k-points) on 16 vCPUs.", "r²SCAN single point (10 atoms, 448 k-points): 22 s on 16 vCPUs (Intel Xeon).", "Together these used 22 vCPU-minutes."]}}